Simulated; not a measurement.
{"formula": "WMo2Te6", "space_group": "P-6m2", "property": "large polarons", "method": {"name": "r²SCAN+rVV10, by Fröhlich's model and Feynman's solution of it, from the band masses, the Born charges and the vibrations at Γ, with the response to a field in r²SCAN", "program": "dft", "known_error": "In our tests on six simple semiconductors and halides, the electrons' coupling lay within 20% of the value that follows from measurements in five (listed by Devreese, arXiv:cond-mat/0004497) and was half of it in CuCl (whose measured phonon we took from memory), and holes, edges of d or f bands and compounds of Pb, Bi or Po weren't tested."}, "notes": ["Spin–orbit coupling is left out. Where an edge is made of the levels of W or Te, other than s levels, it can change that carrier's mass severalfold, and the other values change with the mass.", "Masses are in electron masses, at the polar phonons' energy from each band edge, and α is the Fröhlich coupling. The model leaves out short-range forces, which can trap a carrier whatever its α.", "Here k is in the reciprocal vectors of the cell that is given.", "The remaining notes are on the crystal's structure and ground state.", "Without spin–orbit coupling, a narrow gap in r²SCAN+rVV10 of a compound of Sb, Te, Hg or Tl can be too wide as well as too narrow.", "With spin–orbit coupling a gap in r²SCAN+rVV10 is usually too narrow, so it needn't be nearer the real one than the gap without."], "caution": "Some of these results are doubtful; see the notes after them.", "structure": {"cell": {"a": 3.539, "c": 22.032}, "sites": [["W", "1a", 0, 0, 0], ["Mo", "2h", "1/3", "2/3", 0.3223], ["Te", "2g", 0, 0, 0.2408], ["Te", "2g", 0, 0, 0.4037], ["Te", "2h", "1/3", "2/3", 0.0817]], "relaxed_in": "r²SCAN+rVV10", "starting_structure": "a calculated one from the Alexandria database"}, "values": {"electron_frohlich_coupling": 0.065, "electron_polaron_binding_meV": 1.9, "electron_polaron_mass_m_e": 0.54, "hole_frohlich_coupling": null, "hole_polaron_binding_meV": null, "hole_polaron_mass_m_e": null, "mean_longitudinal_polar_phonon_meV": 30}, "ground_state": {"method": "r²SCAN+rVV10", "program": "dft", "energy_above_hull_meV_per_atom": 22, "magnetic_order": "none"}, "notes_on_the_results": {"notes": ["ε∞ is 14.14 and ε₀ is 15.1, and 1/ε∞ − 1/ε₀, as a mean over directions, is 0.00410. The longitudinal polar modes that screen most lie between 25 and 31 meV.", "Electrons, at a point near k = (0.2, 0.2, 0): the conductivity mass is 0.53, and α uses ⟨√m⟩² = 0.55. Summed over the polar modes, α is 0.06, and with a mean phonon of 30 meV the length √(ħ/2mω) is 15.4 Å. The polaron is bound by 1.9 meV, and its mass is 0.54. Another valley at K, 0.05 eV further from the gap, is left out.", "Holes, at H: the conductivity mass is 0.49, and α uses ⟨√m⟩² = 0.85. Summed over the polar modes, α is 0.08, and with a mean phonon of 30 meV the length √(ħ/2mω) is 12.3 Å. The polaron is bound by 2.3 meV, and its mass is 0.50. By direction and band, the masses run from about 0.44 to 19 or more, so one mass stands for them only roughly. None of these numbers for the holes counts as a value, since in some directions their band turns back short of the energy at which its mass is fitted, which can make the conductivity mass several times too light, and since in r²SCAN+rVV10 another valley at A, or a flat stretch of the band, lies within 0.05 eV of their edge, and the model leaves that out.", "The lowest vibration at Γ, at 7 cm⁻¹, is too near zero to tell whether the crystal would distort.", "In this method a strain lowers the structure's energy, so it is mechanically unstable, and these values are for it undistorted.", "With so narrow a calculated gap, ε∞ and a light band's mass can be far off, and the polarons' values with them."]}, "run_times": {"this_property": ["r²SCAN+rVV10 finite-difference Γ-point phonons with their ground state (9 atoms, 162 k-points): 3.3 min on 16 vCPUs (Intel Xeon).", "r²SCAN DFPT permittivity and Born charges with their ground state (9 atoms, 162 k-points, 1,600-point k-mesh for the field's response in a reduced basis): 6.7 min on 16 vCPUs (Intel Xeon).", "r²SCAN+rVV10 single point with band energies, 2 runs (9 atoms, 162 k-points): 13 s (bands at 57 k-points) and 23 s (bands at 99 k-points) on 16 vCPUs (Intel Xeon).", "r²SCAN+rVV10 single point with band energies, 6 runs (9 atoms, 162 k-points): from 13 s (bands at 3 k-points) to 19 s (bands at 9 k-points) on 4 vCPUs (Intel Xeon), summing to 91 s.", "Together these used 2.9 vCPU-hours."]}}